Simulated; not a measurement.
{"formula": "CdTe", "space_group": "P6_3mc", "property": "point defect", "of": {"defect": "interstitial H"}, "method": {"name": "r²SCAN+rVV10 supercell at one k-point, searched from several starting structures in PBEsol, corrected for its size, and set against HSE06's band edges", "program": "VASP 6.6.1, with our DFT code for the band edges and the permittivity, and pydefect 0.10.1 for the correction", "known_error": "Hydrogen's levels were 0.07 eV from measured ones on average in eight semiconductors; formation energies were 0.5 eV off for Schottky and Frenkel pairs, nearly all in halides, and a like calculation of neutral oxygen vacancies was 0.8 eV off."}, "notes": ["Charges from +1 to −1 were calculated, in a supercell of 48 atoms whose images lie 11.9 Å apart. There, at one mean-value k-point, away from Γ, VASP relaxed eleven defect structures with PBEsol, and then, with r²SCAN+rVV10, the best at each charge that the defect held. A relaxation stops, often at its first step in the second functional, once it is predicted to gain under 4 meV more in the first or 8 meV in the second, and that gain is counted. One that runs out of steps may have up to 50 meV left. The size correction (after Kumagai and Oba) uses a static permittivity of 10.0 to 10.4 by axis.", "H₂ is taken as no richer than at 1000 K and 1 bar, and all else is at 0 K.", "Only the nearest neighbours are listed, so longer bonds may be left out.", "The remaining notes are on the crystal's structure and ground state.", "The gap in r²SCAN+rVV10 is typically 20 to 30% too narrow, by our tests.", "With spin–orbit coupling a gap in r²SCAN+rVV10 is usually too narrow, so it needn't be nearer the real one than the gap without."], "caution": "Some of these results are doubtful; see the notes after them.", "structure": {"cell": {"a": 4.605, "c": 7.55}, "sites": [["Cd", "2b", "1/3", "2/3", 0], ["Te", "2b", "1/3", "2/3", 0.3742]], "relaxed_in": "r²SCAN+rVV10", "starting_structure": "a calculated one from the Materials Project"}, "values": {"host_band_gap_eV": 1.61, "stable_charges": [1, -1], "transition_levels": [{"charges": "+1/-1", "above_valence_band_eV": 1.07, "below_conduction_band_eV": 0.54}], "formation_energy_with_fermi_level_at_valence_band_top_eV": {"+1": 1.11, "-1": 3.26}, "formation_energy_with_fermi_level_in_mid_gap_eV": 1.92, "growth_for_these_energies": {"favours_the_defect": "most", "chemical_potentials_from_elements_at_0_K_eV": {"H": -0.71}, "in_equilibrium_with": ["H₂ gas at 1000 K and 1 bar"]}}, "ground_state": {"method": "r²SCAN+rVV10", "program": "our DFT code", "energy_above_hull_meV_per_atom": 0, "magnetic_order": "none"}, "notes_on_the_results": {"notes": ["Aligned by the mean electrostatic potential, HSE06's valence-band top lies 0.22 eV below r²SCAN+rVV10's, and its conduction-band bottom 0.18 eV above r²SCAN+rVV10's, whose gap is 1.21 eV with the supercell's settings. These values leave out spin–orbit coupling, which narrows the ground state's gap by 0.26 eV. Unless it is said below, a deep level stays put while those edges move, so its depth changes by that edge's shift.", "The level (+1/−1) takes more than one electron at once (negative U), and there the charge 0 lies 0.37 eV higher with its electron self-trapped (and its self-interaction taken out).", "At a charge of +1, it has 1 Te at 1.69 Å. At a charge of −1, it has 2 Cd at 1.96 Å, and 2 Cd atoms have moved 0.8 Å towards it.", "The following capture's numbers are only for information, and aren't settled, since one of its two states is never stable. At a charge of 0 the defect can capture a hole from the valence-band top, which frees 1.44 eV. The atoms then move, by 5.9 amu^½ Å in mass-weighted distance, and give 0.68 eV to phonons, so the emission peaks at 0.76 eV. Of that relaxation, 0.06 eV is the correction for the cell's size, mostly for the ions' polarisation beyond it. The motion and its forces are only those within the cell. By the forces that set off that motion, the phonons' mean energy is 125 meV, and so the Huang–Rhys factor is 5.4. That makes the band 0.69 eV wide at half its height in the cold, and 0.69 eV at 300 K. The two states' parabolas cross 0.21 eV up, which is the classical barrier to capture without light. Any error in HSE06's gap passes into these energies. This capture is at the level (+1/0), 1.44 eV above the valence-band top and 0.17 eV below the conduction-band bottom. That isn't among the levels above, since the state at a charge of 0 misses being stable by 0.37 eV where it comes nearest. In that state the electron traps itself. 40% of its orbital is on one Te, with 18% on one Cd and 12% on one H nearby. The Te's bond to H, of 1.69 Å, lengthens by 0.30 Å, and its 3 bonds to Cd, of 2.91 Å, shorten by 0.09 Å. The Te moves 0.27 Å relative to those neighbours.", "With the Fermi level at the valence-band top, the formation energy is 2.56 eV at a charge of 0. By these runs that charge is never stable.", "Another form of this crystal is 3 meV per atom lower, so this one may be unstable to a distortion that this supercell can't hold."]}, "run_times": {"this_property": ["Our DFT code, r²SCAN single point, 2 runs (4 atoms): 6 s (75 k-points) and 7 s (320 k-points) on 4 vCPUs (AMD EPYC).", "Our DFT code, r²SCAN single point with band energies, 3 runs (4 atoms): from 6 s (75 k-points, bands at 3 k-points) to 10 s (75 k-points, bands at 60 k-points) on 4 vCPUs, summing to 22 s.", "Our DFT code, HSE06 single point (4 atoms, 144 k-points): 20 s on 16 vCPUs (AMD EPYC).", "Our DFT code, r²SCAN DFPT Γ-point phonons, permittivity and Born charges with their ground state (4 atoms, 196 k-points, 600-point k-mesh for the density and further k-points of its own for the field's response): 91 s on 4 vCPUs (AMD EPYC).", "pydefect, finite-size charge corrections, 15 runs: 2 to 3 s each on 4 vCPUs, summing to 38 s.", "Its runs, timed or not, include those on the perfect crystal, and any on an element, but not those behind its hull of competing phases."]}}